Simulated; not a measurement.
{"formula": "CaAg2In5", "space_group": "Immm", "property": "orbital make-up of the electronic states", "method": {"name": "r²SCAN, with Löwdin's projections of the states", "program": "our DFT code", "known_error": "In our tests on 61 crystals, our DFT code and VASP agreed within 0.05 eV on a centre and 1 point on a share nine times in ten, but another choice of orbitals often changes a share by 10 to 60% of itself, and typically moves a centre by 0.1 eV, or by 0.3 for an early metal's d and 0.7 for a metal's p."}, "notes": ["Our DFT code projects the states on free atoms' orbitals, made orthogonal by Löwdin's method, and our own script averages over energy, so counts and shares are approximate.", "A shell's centre is the mean energy of the middle 80% of its filled states, over all its element's atoms, and its marks are the means around their 10% and 90% points. Its count includes its share of the bonds, so a formally empty shell has one too.", "Energies are from the Fermi level, and states are counted down to −12 eV, or −17 for In 5s and In 5p. A shell may have gaps between its marks, so its centre is a mean and needn't be a level. Weight in a distant band can pull a mark far out, and the centre too.", "Densities of states are of both spins, and are converged to about 5%, except beside narrow peaks and in dips. Those at the Fermi level are averaged over about 0.1 eV, so beside a steep edge they take in its tail.", "The rest of the states lies in shells that aren't named, such as most elements' outer s, or in no orbital, as between the atoms. Most metals' empty p shells aren't projected on, so their neighbours' counts and shares take in part of that weight.", "The empty d shell of Ca is projected on for the shares, and not for the counts.", "The d shell of Ca is wide enough to take in part of the neighbours' states, so its weight at the Fermi level can be too high.", "These states are calculated without spin–orbit coupling, which would split In 5p."], "values": {"filled_shells": {"Ag 4d": {"electrons_per_atom": 9.8, "centre_eV": -5.55, "lower_mark_eV": -6.2, "upper_mark_eV": -4.6}, "In 5s": {"electrons_per_atom": 1.2, "centre_eV": -5.51, "lower_mark_eV": -8.9, "upper_mark_eV": -1.5}, "In 5p": {"electrons_per_atom": 2.2, "centre_eV": -3.31, "lower_mark_eV": -7.5, "upper_mark_eV": -0.7}}, "states_at_the_fermi_level_per_eV_per_atom": 0.33, "mean_states_per_eV_per_atom_in_ranges_from_the_fermi_level": {"−1.5 to 0 eV": 0.36, "−0.3 to 0 eV": 0.29, "0 to 0.3 eV": 0.32, "0 to 1.5 eV": 0.39}, "shares_at_the_fermi_level_percent": {"In 5p": 56, "In 5s": 21, "Ca 3d": 9, "Ag 4d": 3, "the rest": 11}, "states_at_the_fermi_level_per_eV_per_atom_of_its_element": {"Ca 3d": 0.23, "Ag 4d": 0.045, "In 5s": 0.11, "In 5p": 0.3}}, "structure": {"cell": {"a": 4.356, "b": 8.249, "c": 10.884}, "sites": [["Ca", "2a", 0, 0, 0], ["Ag", "4j", 0.5, 0, 0.2364], ["In", "2d", 0.5, 0, 0.5], ["In", "8l", 0, 0.1921, 0.355]], "relaxed_in": "r²SCAN", "starting_structure": "a calculated one from the Alexandria database"}, "ground_state": {"method": "r²SCAN", "program": "our DFT code", "energy_above_hull_meV_per_atom": 59, "magnetic_order": "none"}, "notes_on_the_results": {"notes": ["Within 1.5 eV of the Fermi level the density of states, per eV and atom and averaged over about 0.1 eV, is highest (0.57) at the upper end of that range. Within 1.5 eV of the Fermi level it is lowest (0.26) at +0.65 eV."]}, "run_times": {"this_property": ["Our DFT code, r²SCAN single point with density of states, 2 runs (8 atoms, 9×9×9 k-mesh, 17×17×17 k-mesh for the density of states): 46 to 47 s each on 16 vCPUs (AMD EPYC).", "Of these, the runs added for the analysis of the shells (methods run: r²SCAN) used 13 vCPU-minutes.", "Of these, the runs added for the analysis of the Fermi level (methods run: r²SCAN) used 12 vCPU-minutes.", "A calculation may also rest on runs that weren't added for it."]}}